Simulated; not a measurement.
{"formula": "InVI4", "space_group": "C2/m", "property": "band gap", "method": {"name": "HSE06, without phonons or spin–orbit coupling", "program": "dft", "known_error": "In our tests HSE06 left no gap in two magnets that are measured to have one of about 1 eV or more."}, "notes": ["The calculation keeps the crystal's symmetry, so it could miss a gap that needs orbitals or charges to order, or atoms to pair.", "The remaining notes are on the crystal's structure and ground state.", "r²SCAN+U+rVV10 can choose the wrong magnetic order, or give one to a crystal that really has none."], "caution": "The crystal's structure or ground state is in some doubt; see the notes after the results.", "values": {"band_gap_eV": 0.0, "sizes_of_the_largest_moments_within_atomic_spheres_μB": {"V": 2.64, "In": 0.26, "I": 0.11}}, "structure": {"cell": {"a": 13.762, "b": 4.169, "c": 7.576, "beta": 101}, "sites": [["In", "2a", 0, 0, 0], ["V", "2d", 0, 0.5, 0.5], ["I", "4i", 0.1196, 0, 0.3912], ["I", "4i", 0.372, 0, 0.1566]], "relaxed_in": "r²SCAN+U+rVV10 (U = 1 eV on V)", "starting_structure": "a calculated one from the Alexandria database"}, "ground_state": {"method": "r²SCAN+U+rVV10", "program": "dft", "energy_above_hull_meV_per_atom": 52, "band_gap_eV": 0.0, "band_gap_with_spin_orbit_eV": 0.0, "magnetic_order": "ferromagnetic", "kind_of_order_is_decided_in_this_method": false}, "notes_on_the_results": {"notes": ["The valence and conduction bands overlap, by at least 0.46 eV.", "It isn't counted as a half-metal in HSE06: the majority spin has a gap of 1.21 eV, but the Fermi level lies at or beyond its upper edge.", "The remaining notes are on the crystal's structure and ground state.", "The magnetic order is undecided, since the lowest states are too close to rank with confidence.", "The crystal comes out as a metal with its U, which suits insulators: a U favours moments, and an order of charges or orbitals that would open a gap can be missed."]}, "run_times": {"this_property": ["HSE06 single point with band energies, 2 runs (6 atoms, 80 k-points, bands at 5 k-points, spin-polarised): 41 s to 2.3 min each on 16 vCPUs.", "PBEsol+U single point, 2 runs (6 atoms, 12 k-points, spin-polarised): 9 s each on 4 vCPUs (Intel Xeon).", "PBEsol+U search for the lowest filling of the orbitals (6 atoms, 12 k-points, spin-polarised, light settings): 9 s on 4 vCPUs (Intel Xeon).", "Together these used 50 vCPU-minutes."]}}